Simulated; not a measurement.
{"formula": "SrPt2ZnSi2", "space_group": "P-3m1", "property": "relaxed structure and formation energy", "method": {"name": "r²SCAN", "program": "our DFT code", "known_error": "On alloys and other crystals with few anions or none in our tests, it missed measured formation enthalpies by 0.05 eV per atom and volumes by 1.5% on average. Its competing phases and elements may have used any of our builds. Put on one zero, their energies agreed within 0.13 meV per atom in nine of ten, but about one magnetic run in fifty ended in another state."}, "notes": ["A learned potential took the relaxation's first steps, and DFT finished it. No distortion of lower symmetry was looked for, except any that an order of spins or orbitals brings, so the crystal may be unstable against one.", "The values with spin–orbit coupling rest on a further run, with no atom moved. All the others leave it out. In our tests on six compounds, our DFT code and VASP differed by 0.01 eV per atom on average in the coupling's effect on the formation energy.", "The hull is built from a list of measured and predicted phases of these elements, in the same method. Most of those were relaxed by a learned potential and then loosely by DFT, which in a few left the potential's cell as it was.", "In our tests the cohesive energies of 22 transition metals missed by 0.4 eV per atom on average, and a compound carries its elements' errors in proportion.", "The states at the Fermi level are averaged over about 0.1 eV.", "The formation energy is relative to fcc Sr (ferromagnetic in r²SCAN, unlike the real metal; the moments lower that metal by about 8 meV per Sr atom), fcc Pt, hcp Zn and diamond Si.", "Our list of phases has no other structure of this formula, so none was compared."], "structure": {"cell": {"a": 4.201, "c": 7.312}, "sites": [["Sr", "1a", 0, 0, 0], ["Pt", "2d", "1/3", "2/3", 0.3288], ["Zn", "1b", 0, 0, 0.5], ["Si", "2d", "1/3", "2/3", 0.6899]], "relaxed_in": "r²SCAN", "before_relaxation": {"source": "a calculated one from the Alexandria database", "space_group": "P-3m1", "cell": {"a": 4.236, "c": 7.306}, "sites": [["Sr", "1a", 0, 0, 0], ["Pt", "2d", "1/3", "2/3", 0.3246], ["Zn", "1b", 0, 0, 0.5], ["Si", "2d", "1/3", "2/3", 0.6906]]}}, "values": {"formation_energy_eV_per_atom": -0.776, "energy_above_hull_meV_per_atom": 74, "cohesive_energy_eV_per_atom": 4.77, "band_gap_eV": 0.0, "states_at_fermi_level_per_eV_per_atom": 0.28, "unenhanced_sommerfeld_coefficient_mJ_per_K2_per_mol_of_atoms": 0.65, "density_g_per_cm3": 8.9, "volume_Å3_per_atom": 18.63, "magnetic_order": "none", "formation_energy_with_spin_orbit_eV_per_atom": -0.758, "band_gap_with_spin_orbit_eV": 0.0, "states_at_fermi_level_with_spin_orbit_per_eV_per_atom": 0.28, "dimensions_of_bonding": 3, "is_polar": false, "nearest_neighbours_Å": {"Pt–Si": 2.43, "Pt–Zn": 2.73, "Sr–Si": 3.32}, "neighbours": {"Sr": "6 Si at 3.32 Å, 6 Pt at 3.42 Å and 2 Zn at 3.66 Å", "Pt": "4 Si (3 at 2.43 and 1 at 2.64 Å), 3 Zn at 2.73 Å and 3 Sr at 3.42 Å", "Zn": "6 Pt at 2.73 Å, 6 Si at 2.79 Å and 2 Sr at 3.66 Å", "Si": "4 Pt (3 at 2.43 and 1 at 2.64 Å), 3 Zn at 2.79 Å and 3 Sr at 3.32 Å"}, "shortest_distances_of_other_pairs_Å": {"Pt–Pt": 3.49, "Si–Si": 3.69}, "lowest_mixture_of_other_formulas": [{"formula": "SrPt2Si2", "space_group": "C2/c", "share_of_atoms": 0.798, "formation_energy_eV_per_atom": -1.004, "structure_is_from": "our own calculations"}, {"formula": "Sr4Zn51", "space_group": "R-3", "share_of_atoms": 0.097, "formation_energy_eV_per_atom": -0.219, "structure_is_from": "the Materials Project"}, {"formula": "Pt2Zn11", "space_group": "I-43m", "share_of_atoms": 0.091, "formation_energy_eV_per_atom": -0.306, "structure_is_by_analogy": true}, {"formula": "Si", "share_of_atoms": 0.014}], "energy_above_that_mixture_meV_per_atom": 74}, "notes_on_the_results": {"notes": ["No lower state came from starting with parallel spins."]}, "run_times": {"relaxation_and_ground_state": ["The learned potential PET-MAD, first guess at the structure, which DFT may not use (6 atoms): 11 s on 4 vCPUs (Intel Xeon).", "Our DFT code, r²SCAN single point, 5 runs (6 atoms): from 6 s (375 k-points, light settings) to 9 s (375 k-points, spin-polarised, light settings) on 4 vCPUs (AMD EPYC), summing to 40 s.", "Our DFT code, r²SCAN relaxation (6 atoms, 375 k-points, 5 steps): 13 s on 4 vCPUs (AMD EPYC).", "Our DFT code, r²SCAN relaxation (6 atoms, 972 k-points, 5 steps): 9 s on 16 vCPUs (AMD EPYC).", "Our DFT code, r²SCAN single point with band energies (6 atoms, 450 k-points, bands at 238 k-points): 22 s on 4 vCPUs (AMD EPYC).", "Our DFT code, r²SCAN single point with density of states (6 atoms, 196 k-points, 1,568-point k-mesh for the density of states): 7 s on 4 vCPUs (AMD EPYC).", "Our DFT code, r²SCAN+SOC single point with density of states (6 atoms, 196 k-points, 1,568-point k-mesh for the density of states): 14 s on 16 vCPUs (AMD EPYC).", "Together these used 12 vCPU-minutes."]}}